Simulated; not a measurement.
{"formula": "Ga2TeSe2", "space_group": "I4_1md", "property": "electronic permittivity and Born charges", "method": {"name": "HSE06 perturbation theory, with the ions held, on the structure from r²SCAN+rVV10", "program": "dft", "known_error": "In our tests of HSE06 on 19 crystals without moments, the electronic permittivity was typically 2% from the measured one, and at worst 35% too low."}, "notes": ["Those differ slightly, which adds to the error of any difference between the runs, and can by itself fail a check.", "The indices and the reflectance, at normal incidence, hold well below the gap and above the vibrations, and the polarisability is by Clausius and Mossotti's relation. A single permittivity is a mean over directions, and the single index and the reflectance follow from the mean electronic permittivity. The principal indices are listed lowest first, and the birefringence is their spread.", "Tensors have x along a and y in the plane of a and b, and a Born tensor is that of the atom at its site's listed position, with a row for each direction of the field.", "The structure's stability wasn't tested in HSE06.", "The values leave out spin–orbit coupling.", "The remaining notes are on the crystal's structure and ground state.", "The gap in r²SCAN+rVV10 is typically 20 to 30% too narrow, by our tests.", "With spin–orbit coupling a gap in r²SCAN+rVV10 is usually too narrow, so it needn't be nearer the real one than the gap without."], "caution": "Some of these results are doubtful; see the notes after them.", "values": {"electronic_permittivity": 6.24, "refractive_index": 2.5, "principal_refractive_indices": [2.443, 2.525, 2.525], "birefringence": 0.082, "reflectance_below_the_gap": 0.183, "electronic_polarisability_Å3_per_formula_unit": 21.5, "electronic_permittivity_tensor": [[6.38, 0, 0], [0, 6.38, 0], [0, 0, 5.97]], "born_charges_e": [{"site": "Ga", "mean": 2.37, "tensor": [[1.59, 0, 0], [0, 3.38, 0.19], [0, 0.7, 2.15]]}, {"site": "Te", "mean": -1.25, "tensor": [[-2.16, 0, 0], [0, -0.69, 0], [0, 0, -0.89]]}, {"site": "Se", "mean": -1.75, "tensor": [[-2.03, 0, 0], [0, -1.51, -0.52], [0, -0.59, -1.71]]}]}, "structure": {"cell": {"a": 7.279, "c": 10.672}, "sites": [["Ga", "8b", 0, 0.2252, 0], ["Te", "4a", 0, 0, 0.5994], ["Se", "8b", 0, 0.2497, 0.2256]], "relaxed_in": "r²SCAN+rVV10", "starting_structure": "a calculated one from the Materials Project"}, "ground_state": {"method": "r²SCAN+rVV10", "program": "dft", "energy_above_hull_meV_per_atom": 0, "magnetic_order": "none"}, "notes_on_the_results": {"notes": ["The field's k-mesh was a little too coarse. So HSE06's response is corrected by two thirds of the change that r²SCAN shows from that mesh to a converged one, since HSE06's electronic permittivity changed by about that share in our tests. Uncorrected, the mean electronic permittivity is 6.21."]}, "run_times": {"this_property": ["HSE06 single point (10 atoms, 16 k-points): 16 s on 16 vCPUs (AMD EPYC).", "HSE06 DFPT permittivity and Born charges with their ground state (10 atoms, 16 k-points): 5.8 min on 16 vCPUs (AMD EPYC).", "HSE06 DFPT permittivity and Born charges with their ground state (10 atoms, 75 k-points): 12 min on 32 vCPUs (AMD EPYC).", "r²SCAN DFPT permittivity and Born charges with their ground state (10 atoms, 16 k-points): 1.8 min on 4 vCPUs (AMD EPYC).", "r²SCAN DFPT permittivity and Born charges with their ground state (10 atoms, 75 k-points): 2.4 min on 16 vCPUs (AMD EPYC).", "r²SCAN DFPT permittivity and Born charges with their ground state (10 atoms, 75 k-points, further k-points of its own for the field's response): 41 s on 4 vCPUs (AMD EPYC 9R45).", "Together these used 9.0 vCPU-hours."]}}